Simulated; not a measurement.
{"formula": "Bi2Pd2O7", "space_group": "Fd-3m", "property": "phonon spectrum", "method": {"name": "harmonic phonons by finite displacements in r²SCAN", "program": "Our DFT code for the forces and phonopy 4.13 for the interpolation, with our own scripts for the force constants and sums", "known_error": "In our tests of r²SCAN, 11 of 136 crystals with a measured structure had an imaginary mode, and in 7 crystals whose lowest mode was at 20i to 73i cm⁻¹, VASP's lay within 9 cm⁻¹ of it."}, "notes": ["The force constants are from frozen waves at 3 distinct wavevectors, on a superlattice that is at least 14 Å across.", "The LO–TO splitting is from Born charges and ε∞ found by perturbation theory in our DFT code with r²SCAN.", "The zone's boundary is listed only where a wave doubles the cell.", "The dispersion's lines are in the reciprocal axes of the conventional cell, and run from Γ up to the wave that doubles the primitive cell. A point with * is interpolated, which is least sure for the lowest branches, and can make a real mode imaginary. At ζ = 0 the longitudinal modes have their shift for that direction.", "A negative frequency is an imaginary one.", "The vibrations are calculated without spin–orbit coupling, which can shift them with such heavy atoms."], "caution": "Some of these results are doubtful; see the notes after them.", "values": {"has_imaginary_modes": true, "most_imaginary_frequency_cm-1": -47, "most_imaginary_at": "Γ", "highest_frequency_cm-1": 625, "optical_frequencies_at_gamma_cm-1": [-47, -47, -47, -30, -30, -30, 74, 74, 100, 100, 100, 172, 172, 172, 189, 189, 189, 215, 222, 222, 222, 222, 222, 223, 223, 223, 260, 286, 286, 286, 288, 288, 288, 297, 297, 297, 401, 401, 425, 425, 425, 472, 485, 487, 487, 487, 508, 508, 513, 513, 513, 555, 555, 555, 571, 571, 571, 576, 576, 576, 613, 613, 613], "frequencies_at_zone_boundary_cm-1": {"L": [-31, 12, 12, 56, 56, 73, 73, 93, 93, 104, 106, 106, 127, 127, 130, 163, 174, 190, 190, 190, 190, 191, 207, 207, 214, 230, 230, 237, 252, 271, 278, 278, 278, 295, 306, 306, 322, 322, 352, 397, 397, 401, 437, 437, 440, 444, 444, 482, 483, 490, 490, 529, 529, 530, 558, 558, 572, 574, 583, 583, 583, 584, 584, 614, 614, 624], "X": [-21, -21, 58, 58, 68, 68, 84, 84, 99, 99, 117, 117, 140, 140, 164, 164, 165, 165, 187, 187, 188, 188, 188, 188, 225, 225, 252, 252, 253, 253, 272, 272, 293, 293, 304, 304, 322, 322, 387, 387, 418, 418, 421, 421, 444, 444, 455, 455, 459, 459, 506, 506, 544, 544, 560, 560, 581, 581, 581, 581, 585, 585, 602, 602, 621, 621]}, "dispersion_cm-1": {"(ζ, 0, 0)": {"ζ = 0": [-46, -46, -42, -30, -30, -30, 0, 0, 0, 74, 74, 100, 100, 110, 172, 172, 189, 189, 189, 203, 215, 222, 222, 222, 222, 223, 223, 223, 239, 260, 286, 286, 286, 288, 288, 297, 297, 297, 309, 401, 401, 425, 425, 425, 472, 485, 487, 487, 490, 508, 508, 513, 513, 513, 555, 555, 571, 571, 571, 576, 576, 576, 599, 613, 613, 613], "ζ = 1/2*": [-25, -25, 27, 40, 40, 65, 65, 70, 80, 86, 96, 96, 107, 128, 164, 164, 173, 173, 187, 201, 208, 211, 211, 217, 217, 219, 224, 232, 256, 271, 276, 289, 289, 290, 297, 297, 312, 312, 314, 402, 408, 409, 421, 421, 451, 473, 473, 474, 480, 488, 510, 510, 522, 538, 557, 557, 575, 575, 577, 580, 580, 581, 598, 610, 617, 617], "ζ = 1": [-21, -21, 58, 58, 68, 68, 84, 84, 99, 99, 117, 117, 140, 140, 164, 164, 165, 165, 187, 187, 188, 188, 188, 188, 225, 225, 252, 252, 253, 253, 272, 272, 293, 293, 304, 304, 322, 322, 387, 387, 418, 418, 421, 421, 444, 444, 455, 455, 459, 459, 506, 506, 544, 544, 560, 560, 581, 581, 581, 581, 585, 585, 602, 602, 621, 621]}, "(ζ, ζ, 0)": {"ζ = 0": [-46, -46, -42, -30, -30, -30, 0, 0, 0, 74, 74, 100, 100, 110, 172, 172, 189, 189, 189, 203, 215, 222, 222, 222, 222, 223, 223, 223, 239, 260, 286, 286, 286, 288, 288, 297, 297, 297, 309, 401, 401, 425, 425, 425, 472, 485, 487, 487, 490, 508, 508, 513, 513, 513, 555, 555, 571, 571, 571, 576, 576, 576, 599, 613, 613, 613], "ζ = 1/2*": [-26, 26, 33, 49, 50, 67, 76, 81, 97, 99, 105, 107, 128, 143, 148, 157, 162, 171, 189, 190, 197, 207, 213, 222, 226, 227, 229, 235, 253, 258, 268, 275, 299, 299, 302, 306, 314, 321, 335, 399, 401, 402, 412, 439, 443, 445, 460, 478, 478, 482, 510, 527, 527, 527, 558, 560, 576, 577, 580, 582, 582, 584, 589, 611, 614, 624], "ζ = 1": [-21, -21, 58, 58, 68, 68, 84, 84, 99, 99, 117, 117, 140, 140, 164, 164, 165, 165, 187, 187, 188, 188, 188, 188, 225, 225, 252, 252, 253, 253, 272, 272, 293, 293, 304, 304, 322, 322, 387, 387, 418, 418, 421, 421, 444, 444, 455, 455, 459, 459, 506, 506, 544, 544, 560, 560, 581, 581, 581, 581, 585, 585, 602, 602, 621, 621]}, "(ζ, ζ, ζ)": {"ζ = 0": [-46, -46, -42, -30, -30, -30, 0, 0, 0, 74, 74, 100, 100, 110, 172, 172, 189, 189, 189, 203, 215, 222, 222, 222, 222, 223, 223, 223, 239, 260, 286, 286, 286, 288, 288, 297, 297, 297, 309, 401, 401, 425, 425, 425, 472, 485, 487, 487, 490, 508, 508, 513, 513, 513, 555, 555, 571, 571, 571, 576, 576, 576, 599, 613, 613, 613], "ζ = 1/4*": [-31, -24, -24, 29, 29, 48, 48, 76, 76, 76, 101, 101, 105, 118, 162, 162, 181, 183, 183, 205, 208, 208, 211, 211, 217, 228, 228, 231, 253, 259, 282, 283, 283, 297, 297, 297, 310, 310, 317, 401, 401, 415, 421, 421, 451, 476, 476, 480, 493, 493, 503, 517, 524, 524, 557, 557, 571, 576, 577, 577, 581, 581, 591, 614, 614, 619], "ζ = 1/2": [-31, 12, 12, 56, 56, 73, 73, 93, 93, 104, 106, 106, 127, 127, 130, 163, 174, 190, 190, 190, 190, 191, 207, 207, 214, 230, 230, 237, 252, 271, 278, 278, 278, 295, 306, 306, 322, 322, 352, 397, 397, 401, 437, 437, 440, 444, 444, 482, 483, 490, 490, 529, 529, 530, 558, 558, 572, 574, 583, 583, 583, 584, 584, 614, 614, 624]}}, "density_of_states": {"bin_width_cm-1": 40, "percent_of_modes": [3, 6, 7, 6, 8, 10, 6, 9, 2, 2, 6, 7, 5, 6, 11, 5], "percent_imaginary": 2.1}, "mean_frequency_cm-1": null, "zero_point_energy_meV_per_atom": null, "vibrational_entropy_J_per_K_mol_atoms": null, "isochoric_heat_capacity_J_per_K_mol_atoms": null}, "structure": {"origin_choice": 2, "cell": {"a": 10.387}, "sites": [["Bi", "16c", 0, 0, 0], ["Pd", "16d", 0.5, 0.5, 0.5], ["O", "8a", 0.125, 0.125, 0.125], ["O", "48f", 0.4192, 0.125, 0.125]], "relaxed_in": "r²SCAN", "starting_structure": "a calculated one from the Alexandria database"}, "ground_state": {"method": "r²SCAN", "program": "our DFT code", "energy_above_hull_meV_per_atom": 27, "magnetic_order": "none"}, "notes_on_the_results": {"notes": ["There are imaginary modes at 3 of the 3 wavevectors that were calculated. The lowest calculated mode is 47i cm⁻¹ at Γ. It has 44% of its kinetic energy on O, 30% on Pd and 26% on Bi. O moves furthest. So the crystal would distort at 0 K, unless zero-point motion prevents it. Heat can make such a structure stable, which harmonic phonons can't show.", "The optical frequencies at Γ are without the shift of the longitudinal modes, which takes none above the highest.", "The sums over the modes don't count as values, since they need every mode to be real. With every imaginary mode, which is 2.1% of all, taken as a real one of the same size, the sums over the zone give a mean frequency of 319 cm⁻¹, a zero-point energy of 59.3 meV per atom, and at 298 K an entropy of 23.7 and a heat capacity of 19.9 J/(K·mol of atoms). The lowest gap in the spectrum runs from 545 to 555 cm⁻¹.", "The remaining notes are on the crystal's structure and ground state.", "In our tests on compounds of Rh, Ir, Pd, Pt or Au with oxygen or a halogen, so narrow a gap in r²SCAN was typically 45 to 65% narrower than HSE06's, which may itself be too wide."]}, "run_times": {"this_property": ["Our DFT code, r²SCAN single point (22 atoms, 6×6×6 k-mesh): 19 s on 4 vCPUs (AMD EPYC).", "Our DFT code, r²SCAN single point, 19 runs: from 25 s (22 atoms, 6×6×6 k-mesh) to 2.5 min (44 atoms, 108 k-points) on 16 vCPUs (AMD EPYC), summing to 28 min.", "Our DFT code, r²SCAN DFPT permittivity and Born charges with their ground state (22 atoms, 5×5×5 k-mesh, further k-points of its own for the field's response): 20 s on 16 vCPUs (AMD EPYC).", "phonopy, phonon spectrum and thermal properties from given force constants (22 atoms): 4 s on 4 vCPUs (AMD EPYC).", "phonopy, phonon density of states from given force constants (22 atoms): 2 s on 4 vCPUs (AMD EPYC).", "phonopy, phonon dispersion from given force constants (22 atoms): 2 s on 4 vCPUs (AMD EPYC).", "Together these used 7.5 vCPU-hours."]}}